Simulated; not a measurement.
{"formula": "Y", "space_group": "P6_3/mmc", "property": "relaxed structure and ground state", "method": {"name": "revPBE+D3", "program": "dft", "in_general": "The crystal is relaxed with density functional theory in a plane-wave PAW code, using revPBE+D3, with spin. That is revPBE, a GGA functional, with the D3(BJ) correction for dispersion forces. DFT starts from a learned potential's guess (PET-MAD or PET-OMat) where that lies near the starting structure, and from the starting structure too where the guess goes far. A few collinear magnetic orders are tried wherever a moment survives, and the relaxation keeps the starting symmetry unless such an order lowers it. All this is at 0 K, for perfectly ordered crystals, without zero-point energy, spin–orbit coupling or a Hubbard U."}, "values": {"volume_Å3_per_atom": 31.32, "density_g_per_cm3": 4.71, "formation_energy_eV_per_atom": 0.0, "band_gap_eV": 0.0, "magnetic_order": "none"}, "structure": {"cell": {"a": 3.598, "c": 5.586}, "sites": [["Y", "2c", "1/3", "2/3", 0.25]], "relaxed_in": "revPBE+D3", "starting_structure": "a measured one from the Crystallography Open Database", "before_relaxation": {"space_group": "P6_3/mmc", "cell": {"a": 3.651, "c": 5.747}, "sites": [["Y", "2c", "1/3", "2/3", 0.25]]}}, "measured": ["Measured at an unlisted temperature: a = 3.647 Å and c = 5.731 Å (Spedding et al., Acta Crystallographica, 1956; COD 9010984). The relaxed volume is 5.1% smaller.", "The calculation began from the structure of COD 1539818 (Journal of Nuclear Materials 2, 209, 1960)."], "notes_on_the_results": {"notes": ["Relaxed Y: space group P6_3/mmc, 2 atoms in the primitive cell, 31.32 Å³ per atom, 4.71 g/cm³", "Neighbours: Y has 12 Y (6 at 3.48 and 6 at 3.60 Å) [anticuboctahedron].", "Formation energy: 0.000 eV per atom, from hcp Y (space group P6_3/mmc).", "Magnetism: no moments. No lower state came from starting with parallel or opposed spins.", "Band gap (revPBE+D3): none, so it is a metal. The density of states at the Fermi level, averaged over about 0.1 eV, is 1.87 per eV per atom."]}, "run_times": {"this_calculation": ["revPBE+D3 single point, 6 runs: from 2 s (2 atoms, 1,152 k-points, light settings) to 37 s (4 atoms, 576 k-points, spin-polarised, light settings) on 4 vCPUs, summing to 92 s.", "revPBE+D3 relaxation, 2 runs (2 atoms): 4 s (1,764 k-points, 4 steps) and 10 s (4,332 k-points, 3 steps) on 4 vCPUs (AMD EPYC).", "revPBE+D3 single point with band energies (2 atoms, 847 k-points, bands at 259 k-points): 3 s on 4 vCPUs (AMD EPYC).", "s-dftd3, D3 dispersion energies at several volumes (2 atoms): 1 s on 4 vCPUs (AMD EPYC).", "Together these used 7.3 vCPU-minutes."]}}